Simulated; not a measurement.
{"formula": "TiFeRuSi", "space_group": "F-43m", "property": "self-trapping of a carrier as a small polaron", "of": {"carrier": "electron"}, "method": {"name": "r²SCAN supercell at one k-point, searched from several distortions in PBEsol, with the carrier's self-interaction avoided by taking its energy from an orbital of the distorted, neutral cell and its forces from a run with a twentieth of it", "program": "VASP 6.6.1, with our DFT code for the permittivities", "known_error": "In 34 cases in oxides and halides, of which only three were free holes, it agreed with measurement on whether a carrier traps itself."}, "notes": ["A starting distortion around a single atom was calculated for Fe and Ru, and for no other element. The ions of Fe are kept low-spin, and the method hasn't been tested on them.", "The remaining notes are on the crystal's structure and ground state.", "r²SCAN puts the magnetic metals Cr, Fe and Co too low in energy beside many of their compounds, so one that has been made can seem unstable, most of all where that element is among its competing phases.", "In an intermetallic compound, boride, carbide or silicide of a transition metal, the gap in r²SCAN can be too wide as well as too narrow."], "values": {"trapping_energy_eV": 0.0}, "structure": {"cell": {"a": 5.821}, "sites": [["Ti", "4a", 0, 0, 0], ["Fe", "4c", 0.25, 0.25, 0.25], ["Ru", "4d", 0.75, 0.75, 0.75], ["Si", "4b", 0.5, 0.5, 0.5]], "relaxed_in": "r²SCAN", "starting_structure": "a calculated one from the Open Quantum Materials Database"}, "ground_state": {"method": "r²SCAN", "program": "our DFT code", "energy_above_hull_meV_per_atom": 39, "magnetic_order": "none"}, "notes_on_the_results": {"notes": ["The supercell has 64 atoms, and its images lie 10.1 Å apart. In that cell, at one mean-value k-point, away from Γ, VASP relaxed two starting distortions with PBEsol, in which none bound the electron, and then the likeliest of them with r²SCAN. In r²SCAN, at that k-point, the undistorted cell's lowest empty orbital is 69% on Fe and 26% on Ru, counting only what lies within spheres about the atoms, which would miss much of it if it is s-like.", "No self-trapped electron was found. From the likeliest starting structure it spread too far to count as localised in both functionals, even when the forces that it exerts on the atoms were artificially increased. So the trapping energy is given as 0. A large polaron, wider than the cell, isn't ruled out."]}, "run_times": {"this_property": ["Our DFT code, r²SCAN single point (4 atoms, 6×6×6 k-mesh): 5 s on 4 vCPUs (AMD EPYC).", "Our DFT code, r²SCAN DFPT Γ-point phonons, permittivity and Born charges with their ground state (4 atoms, 9×9×9 k-mesh, further k-points of its own for the field's response): 31 s on 4 vCPUs (AMD EPYC)."]}}